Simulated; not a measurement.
{"formula": "Cs2MgNp2S6", "space_group": "C2/m", "property": "orbital make-up of the electronic states", "method": {"name": "r²SCAN+rVV10, with Löwdin's projections of the states", "program": "our DFT code", "known_error": "In our tests on 61 crystals, our DFT code and VASP agreed within 0.05 eV on a centre and 1 point on a share nine times in ten, but another choice of orbitals often changes a share by 10 to 60% of itself, and typically moves a centre by 0.1 eV, or by 0.3 for an early metal's d and 0.7 for a metal's p."}, "notes": ["Our DFT code projects the states on free atoms' orbitals, made orthogonal by Löwdin's method, and our own script averages over energy, so counts and shares are approximate.", "A shell's centre is the mean energy of the middle 80% of its filled states, over all its element's atoms, and its marks are the means around their 10% and 90% points. Its count includes its share of the bonds, so a formally empty shell has one too.", "Energies are from the valence-band top, and states are counted down to −12 eV, or −17 for Cs 5p, Np 6d and S 3p. A shell may have gaps between its marks, so its centre is a mean and needn't be a level. Weight in a distant band can pull a mark far out, and the centre too.", "In reality the 5f states of Np are much changed by spin–orbit coupling and by correlation, which are left out, so their figures are only a rough guide.", "The shares of the highest filled and the lowest empty state are means over any states that are degenerate with them. Those within 0.3 eV can differ, since a flatter band nearby can outweigh that state.", "The rest of the states lies in shells that aren't named, such as most elements' outer s, or in no orbital, as between the atoms. Most metals' empty p shells aren't projected on, so their neighbours' counts and shares take in part of that weight.", "The empty d shell of Cs isn't projected on, so the other atoms' shares take in part of that weight.", "The d shell of Np is wide enough to take in part of the neighbours' states, so its weight in the filled states can be too high.", "These states are calculated without spin–orbit coupling, which would split Cs 5p.", "The remaining notes are on the crystal's structure and ground state.", "A partly filled 5f shell has several states in r²SCAN, and a calculation can end in one that is up to 0.1 eV per atom above the lowest, with another gap and another ranking of the magnetic orders.", "The ground state's moments on neptunium are the spins alone, without the orbital moments that spin–orbit coupling brings. The real moments on neptunium, and their order, may be quite different, or they may vanish.", "r²SCAN puts the filled 5f levels of neptunium too high and the empty ones too low, so the real gap may be much wider than r²SCAN's.", "r²SCAN+rVV10 can choose the wrong magnetic order, or give one to a crystal that really has none."], "structure": {"cell": {"a": 6.862, "b": 11.864, "c": 8.456, "beta": 105.34}, "sites": [["Cs", "4g", 0, 0.1647, 0], ["Mg", "2c", 0, 0, 0.5], ["Np", "4h", 0, 0.3336, 0.5], ["S", "4i", 0.272, 0, 0.3253], ["S", "8j", 0.2237, 0.1663, 0.6763]], "relaxed_in": "r²SCAN+rVV10", "starting_structure": "a calculated one from the Alexandria database"}, "values": {"filled_shells": {"Cs 5p": {"electrons_per_atom": 6.0, "centre_eV": -8.25, "lower_mark_eV": -8.7, "upper_mark_eV": -7.9}, "Np 6d": {"electrons_per_atom": 2.3, "centre_eV": null, "lower_mark_eV": null, "upper_mark_eV": -1.5}, "Np 5f": {"electrons_per_atom": 3.9, "centre_eV": -0.66, "lower_mark_eV": -1.9, "upper_mark_eV": -0.1}, "S 3p": {"electrons_per_atom": 4.8, "centre_eV": -1.92, "lower_mark_eV": -3.2, "upper_mark_eV": -1.0}}, "shares_within_0.3_eV_of_the_valence_band_top_percent": {"Np 5f": 74, "S 3p": 24, "Np 6d": 1, "the rest": 2}, "shares_within_0.3_eV_of_the_conduction_band_bottom_percent": {"Np 5f": 87, "Np 6d": 5, "S 3p": 5, "the rest": 3}, "shares_of_the_highest_filled_state_percent": {"Np 5f": 70, "S 3p": 28, "Np 6d": 1, "the rest": 2}, "shares_of_the_lowest_empty_state_percent": {"Np 5f": 91, "Np 6d": 4, "S 3p": 2, "the rest": 3}}, "ground_state": {"method": "r²SCAN+rVV10", "program": "our DFT code", "energy_above_hull_meV_per_atom": 0, "magnetic_order": "antiferromagnetic"}, "notes_on_the_results": {"notes": ["Part of Np 6d lies far down, among the s bands, which pull its lower mark down to −11.8 eV, and can pull its centre too, which comes out at −4.11 eV, so neither is given as a value.", "The highest energy at which Cs 5p holds most of the states is −7.86 eV, and the next band begins 3.95 eV above that."]}, "run_times": {"this_property": ["Our DFT code, r²SCAN+rVV10 single point with density of states (22 atoms, 36 k-points, 280-point k-mesh for the density of states, spin-polarised): 3.4 min on 16 vCPUs (AMD EPYC)."]}}